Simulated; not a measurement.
{"formula": "CrAg7", "space_group": "Fm-3m", "property": "magnetic ground state among collinear orders", "method": {"name": "r²SCAN", "program": "dft", "known_error": "On metals of V to Ni other than oxides and halides in our tests, it told rightly whether a magnet has a net moment or is an antiferromagnet in 82 of 96, made strong magnets' net moments 14% too large on average, and gave moments to 13 of 22 that have no magnetic order. Its competing phases and elements may have used any of our builds. Put on one zero, their energies agreed within 0.13 meV per atom in nine of ten, but about one magnetic run in fifty ended in another state."}, "notes": ["The moments are spins alone, and a site's is that within a sphere whose radius is about 0.4 of its atom's shortest bond.", "A label such as Ag2 counts that element's sites, in the structure's order.", "Moments that are too large can reverse the polarisation's sign, as they do in iron.", "r²SCAN puts the magnetic metals Cr, Fe and Co too low in energy beside many of their compounds, so one that has been made can seem unstable, most of all where that element is among its competing phases.", "In our tests r²SCAN made most magnetic metals' net moments too large, a few by over half. A weak moment can be several times too large, and even a large one may not be real."], "caution": "Some of these results are doubtful; see the notes after them.", "values": {"magnetic_order": "ferromagnetic", "kind_of_order_is_decided_in_this_method": true, "net_moment_μB_per_formula_unit": 4.58, "magnetisation_T": 0.39, "site_moments_μB": {"Cr": 4.02, "Ag2": 0.03}, "spin_polarisation_at_fermi_level_percent": -18, "list_of_orders": [{"order": "parallel spins", "energy_meV_per_magnetic_atom": 0}, {"order": "spins opposed in 1/4 of the Cr–Cr pairs at 5.80 Å", "energy_meV_per_magnetic_atom": 28}, {"order": "spins opposed in half of the Cr–Cr pairs at 5.80 Å", "energy_meV_per_magnetic_atom": 40}, {"order": "spins opposed in 2/3 of the Cr–Cr pairs at 5.80 Å", "energy_meV_per_magnetic_atom": 79}]}, "structure": {"cell": {"a": 8.198}, "sites": [["Cr", "4a", 0, 0, 0], ["Ag", "4b", 0.5, 0.5, 0.5], ["Ag", "24d", 0, 0.25, 0.25]], "relaxed_in": "r²SCAN", "starting_structure": "a calculated one from the Alexandria database"}, "ground_state": {"method": "r²SCAN", "program": "dft", "energy_above_hull_meV_per_atom": 85}, "notes_on_the_results": {"notes": ["By their coarse meshes of k-points, the list's energies can be several meV off.", "The polarisation is averaged over about 0.1 eV, and is negative since it favours the minority spin.", "This is the lowest state found from four collinear starts. The list's distances and energies, per Cr, are from rougher runs with fewer k-points, on the structure relaxed from parallel spins. With the two compared states relaxed and with the full k-points, the best other state of short period (spins opposed in half of the pairs at 5.80 Å) lies 48 meV per Cr higher. An order that turns over less often, as with two layers up and two down, or unevenly, as with one spin in four, lies closer to parallel spins, at +28 meV per Cr in the rougher runs, but isn't counted as the best other state."]}}